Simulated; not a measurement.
{"formula": "USbS4", "space_group": "C2/m", "property": "Mössbauer parameters", "of": {"nucleus": "121Sb"}, "method": {"name": "r²SCAN+rVV10", "program": "dft", "known_error": "In our tests its isomer shifts missed 16 measured ones by 0.5 mm/s on average, and its quadrupole couplings missed 83 measured ones of various elements, three of them Sb's, by 10% in the median."}, "notes": ["The parameters are for atoms at rest. Velocities are for the γ ray of 37.13 keV. The coupling is eQVzz, for the ground level's tabulated quadrupole moment Q of −543 mb (Stone, IAEA, INDC(NDS)-0833, 2021).", "The hyperfine field rests on the calculated magnetic order, leaves out its orbital and dipolar parts, and isn't given as a value. At Sb in Pd₂MnSb it was 15% too large (Phys. Rev. C 13, OSTI 7362589).", "The isomer shift is against InSb, from the density at the nucleus by a straight line that is fitted to the measured shifts of 16 sites. In our tests that line put InSb itself at +0.47 mm/s, and not at zero. How well it ranks similar crystals hasn't been tested.", "Spin–orbit coupling is left out, which can move the gradients at and beside U and Sb. In our tests it moved some heavy elements' by next to nothing, and Bi's in Bi₂Se₃ by over half.", "The gradients are those of the magnetic state, whose order, uneven filling of the orbitals or slight distortion can give a site a gradient or an asymmetry that the structure's symmetry forbids.", "The remaining notes are on the crystal's structure and ground state.", "A partly filled 5f shell has several states in r²SCAN, and a calculation can end in one that is up to 0.1 eV per atom above the lowest, with another gap and another ranking of the magnetic orders.", "The ground state's moments on uranium are the spins alone, without the orbital moments that spin–orbit coupling brings. The real moments on uranium, and their order, may be quite different, or they may vanish.", "r²SCAN puts the filled 5f levels of uranium too high and the empty ones too low, so the real gap may be much wider than r²SCAN's.", "With spin–orbit coupling a gap in r²SCAN+rVV10 is usually too narrow, so it needn't be nearer the real one than the gap without.", "r²SCAN+rVV10 can choose the wrong magnetic order, or give one to a crystal that really has none."], "structure": {"cell": {"a": 13.374, "b": 3.976, "c": 6.849, "beta": 120.68}, "sites": [["U", "2a", 0, 0, 0], ["Sb", "2d", 0, 0.5, 0.5], ["S", "4i", 0.1214, 0, 0.8045], ["S", "4i", 0.3786, 0, 0.7211]], "relaxed_in": "r²SCAN+rVV10", "starting_structure": "a calculated one from the Alexandria database"}, "values": {"sites": {"Sb": {"isomer_shift_mm_per_s": -8.16, "quadrupole_coupling_mm_per_s": -2.13, "Vzz_1e21_V_per_m2": 4.87, "asymmetry": 0.42, "Vzz_axis": "along c", "contact_hyperfine_field_T": null}}}, "ground_state": {"method": "r²SCAN+rVV10", "program": "dft", "energy_above_hull_meV_per_atom": 74, "magnetic_order": "antiferromagnetic"}, "notes_on_the_results": {"notes": ["At Sb the calculation gives a contact hyperfine field of size 0.1 T.", "By Löwdin's projections, Sb's valence shell holds 1.92 s and 2.21 p electrons, of which the p orbital along the axis of Vzz holds 0.70 electrons, and the two across it 0.75 each on average. These counts move charge from anions to cations, so they compare only between sites with like neighbours, and to about 0.03 electron. In our tests an imbalance of under 0.2 electron followed the gradient poorly. In a few test crystals an s electron was worth about −19 mm/s of shift, and a p electron +1."]}, "run_times": {"this_property": ["r²SCAN+rVV10 single point with electric field gradients (12 atoms, 150 k-points, spin-polarised): 57 s on 16 vCPUs (AMD EPYC).", "r²SCAN+rVV10 single point (12 atoms, 150 k-points, spin-polarised): 54 s on 16 vCPUs (AMD EPYC).", "Together these used 30 vCPU-minutes."]}}